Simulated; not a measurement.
{"material": "Au(111) on HfO₂(100) (polar orthorhombic hafnia structure)", "family": "metal films on oxides and halides", "design": {"metal": "Au(111)", "substrate": "o-HfO2(100)"}, "interface": "Au(111) on HfO₂(100) (polar orthorhombic hafnia structure)", "metal_structure": "fcc", "model": "A clean film on a clean face, at 0 K. It is strained to a common cell with at least six of its atoms to a layer, and never to a smaller one or a multiple of that, even where the two lattices match, so it usually meets the face at many different sites. The work of adhesion is the work to part them, or twice the metal's surface energy if that is less. The contact angle follows from it by the Young–Dupré equation.", "method": "r²SCAN+rVV10 with PAW at 450 eV, in the DFT code. The learned potential PET-MAD searched for the face's reconstruction and the film's placing, and DFT relaxed the lowest that it found, with the ceramic's lower half held and the film's outer layers rigid. There is no dipole correction. Each material's crystal and surface energy, and an insulator's band edges, were calculated once beforehand, and aren't among this design's timed runs.", "check_against_measurements": {"summary": "The work of adhesion was compared with published wetting, mostly read at second hand (Harding 1970, Ogino 1973, Li 1992, Gladkikh 2015, and others). Nearly all is of liquid drops, whose works were divided by 0.78, the median ratio of the liquids' measured tensions to the calculated surface energies. On 46 pairs, changes were 0.73 J/m² off, against 0.84 for predicting none, but changes of substrate alone were no better than predicting none, and Fe, Co and Ni on silica came out about 1 J/m² too low. So the least change is supported only for a change of metal. A single contact angle, fitted to all pairs, does better, at 0.60. Pairs that reacted in the laboratory were left out, though some are allowed here, such as Ti on MgO. The angle was not scored, and the height and the barrier are unchecked. Three pairs that were found later, on Y₂O₃ and BaTiO₃, were missed by 0.4 to 0.6 J/m², and leave those figures nearly as they are. Only 16 of the listed crystals were compared, so the rest are unchecked, as are films of Sb, Bi and compounds.", "properties": {"work of adhesion": {"bar": "missed, with an error in a change of 0.73 J/m² where at most 0.45 was allowed, and 73% of signs right where 80% were needed", "least_change_taken_as_resolved": "0.8 J/m²"}}, "failed": {"a work of adhesion's change between two substrates": "an error in a change of 0.68 J/m², against a bar of 0.45 and 0.60 for predicting no change"}}, "work_of_adhesion_J_per_m2": 0.64, "work_to_part_J_per_m2": 0.64, "work_to_part_before_sides_relax_J_per_m2": 0.7, "work_to_part_by_PET_MAD_J_per_m2": 0.27, "given_back_as_sides_relax_J_per_m2": {"film": 0.01, "ceramic": 0.05}, "contact_angle_degrees": 118, "metal_surface_energy_J_per_m2": 1.22, "ceramic_surface_energy_mean_of_both_faces_J_per_m2": 1.98, "first_layer_above_highest_ceramic_atom_angstrom": 2.32, "first_layer_to_nearest_ceramic_atom": {"Au–O": {"least_angstrom": 2.41, "mean_angstrom": 2.84, "film_atoms": 10, "film_atoms_near_the_least": 5, "near_means_within_angstrom": 0.35}, "Au–Hf": {"least_angstrom": 3.27, "mean_angstrom": 3.61, "film_atoms": 10, "film_atoms_near_the_least": 4, "near_means_within_angstrom": 0.35}}, "in_the_top_angstrom_of_a_cell_of_the_bare_face": "2 O and 1 Hf", "area_angstrom2": 75.9, "film_principal_strains": [0.0384, 0.0046], "angle_as_laid_between_film_shortest_in_plane_bond_and_face_shortest_repeat_degrees": 0.0, "k_mesh": [5, 2, 1], "electron_barrier_with_HSE06_edges_eV": 2.28, "ceramic_HSE06_gap_on_its_mesh_eV": 6.14, "barrier_range_over_the_middle_atoms_eV": 0.29, "barrier_definition": "The bulk's HSE06 conduction edge, lined up on the electrostatic potential at the slab's middle atoms, less the slab's r²SCAN+rVV10 Fermi level. The range is the span of those atoms' line-ups. That span is between single sites of a thin, relaxed slab, and isn't the mean's error. In 173 test designs the innermost atoms alone moved the mean by at most about 0.25 eV.", "bulk_HSE06_and_r2SCAN_edges_seconds_on_16_CPUs": 103, "crystals": ["HfO₂ is indexed in Pca21, with a = 5.230 Å, b = 5.018 Å, c = 5.045 Å, as DFT relaxed it. It started from the Materials Project's entry mp-685097, which PET-MAD relaxed first."], "structure_relaxed_by_PET_MAD": {"cell_angstrom": [[0.0, 5.045, 0.0], [-15.054, 0.0, 0.0], [0.0, 0.0, 30.42]], "elements": ["O", "O", "O", "O", "O", "O", "Hf", "Hf", "Hf", "Hf", "Hf", "Hf", "O", "O", "O", "O", "O", "O", "O", "O", "O", "O", "O", "O", "Hf", "Hf", "Hf", "Hf", "Hf", "Hf", "O", "O", "O", "O", "O", "O", "O", "O", "O", "O", "O", "O", "Hf", "Hf", "Hf", "Hf", "Hf", "Hf", "O", "O", "O", "O", "O", "O", "O", "O", "O", "O", "O", "O", "Hf", "Hf", "Hf", "Hf", "Hf", "Hf", "O", "O", "O", "O", "O", "O", "Au", "Au", "Au", "Au", "Au", "Au", "Au", "Au", "Au", "Au", "Au", "Au", "Au", "Au", "Au", "Au", "Au", "Au", "Au", "Au", "Au", "Au", "Au", "Au", "Au", "Au", "Au", "Au", "Au", "Au", "Au", "Au", "Au", "Au", "Au", "Au", "Au", "Au", "Au", "Au"], "positions_angstrom": [[-4.989, 1.264, 5.5], [-15.025, 1.264, 5.5], [-10.007, 1.264, 5.5], [-7.564, 3.974, 5.725], [-2.546, 3.974, 5.725], [-12.582, 3.974, 5.725], [-8.83, 2.541, 6.446], [-3.812, 2.541, 6.446], [-13.848, 2.541, 6.446], [-6.225, 0.1, 6.627], [-1.207, 0.1, 6.627], [-11.243, 0.1, 6.627], [-7.291, 1.667, 7.285], [-2.273, 1.667, 7.285], [-12.309, 1.667, 7.285], [-9.915, 3.818, 7.59], [-4.897, 3.818, 7.59], [-14.933, 3.818, 7.59], [-9.905, 1.307, 8.073], [-4.887, 1.307, 8.073], [-14.923, 1.307, 8.073], [-7.247, 4.288, 8.456], [-2.229, 4.288, 8.456], [-12.265, 4.288, 8.456], [-6.222, 2.564, 9.026], [-1.204, 2.564, 9.026], [-11.24, 2.564, 9.026], [-8.882, 0.035, 9.335], [-3.864, 0.035, 9.335], [-13.9, 0.035, 9.335], [-7.889, 1.83, 9.875], [-2.871, 1.83, 9.875], [-12.907, 1.83, 9.875], [-5.222, 3.781, 10.414], [-0.204, 3.781, 10.414], [-10.24, 3.781, 10.414], [-5.222, 1.258, 10.576], [-0.204, 1.258, 10.576], [-10.24, 1.258, 10.576], [-7.87, 4.308, 11.106], [-2.85, 4.307, 11.103], [-12.893, 4.315, 11.108], [-8.879, 2.554, 11.631], [-3.859, 2.554, 11.63], [-13.897, 2.555, 11.63], [-6.211, 0.02, 11.947], [-1.192, 0.016, 11.948], [-11.233, 0.027, 11.944], [-7.28, 1.716, 12.564], [-2.258, 1.712, 12.559], [-12.283, 1.74, 12.547], [-9.932, 3.793, 12.934], [-4.919, 3.776, 12.931], [-14.952, 3.776, 12.942], [-9.938, 1.256, 13.408], [-4.92, 1.238, 13.43], [-14.947, 1.239, 13.422], [-7.301, 4.177, 13.726], [-2.304, 4.163, 13.716], [-12.332, 4.191, 13.732], [-6.262, 2.568, 14.331], [-1.25, 2.564, 14.318], [-11.288, 2.579, 14.314], [-8.852, -0.008, 14.553], [-3.839, -0.029, 14.575], [-13.877, -0.012, 14.591], [-7.625, 1.439, 15.295], [-2.552, 1.401, 15.301], [-12.624, 1.448, 15.262], [-4.992, 3.673, 15.49], [-15.096, 3.719, 15.51], [-10.007, 3.702, 15.497], [-9.661, 8.798, 17.86], [-8.129, 6.276, 17.847], [-12.664, 8.834, 17.903], [-11.177, 6.299, 17.895], [-15.676, 8.788, 17.859], [-14.158, 6.27, 17.869], [-18.705, 8.823, 17.885], [-17.212, 6.274, 17.835], [-21.697, 8.819, 17.901], [-20.2, 6.294, 17.885], [-9.652, 5.464, 20.184], [-8.177, 7.993, 20.193], [-12.686, 5.473, 20.246], [-11.163, 7.994, 20.23], [-15.703, 5.469, 20.179], [-14.194, 7.989, 20.226], [-18.689, 5.471, 20.221], [-17.18, 7.992, 20.175], [-21.715, 5.478, 20.234], [-20.203, 7.99, 20.246], [-9.672, 7.168, 22.553], [-8.166, 4.646, 22.553], [-12.683, 7.168, 22.553], [-11.177, 4.646, 22.553], [-15.693, 7.168, 22.553], [-14.188, 4.646, 22.553], [-18.704, 7.168, 22.553], [-17.199, 4.646, 22.553], [-21.715, 7.168, 22.553], [-20.21, 4.646, 22.553], [-9.672, 8.85, 24.92], [-8.166, 6.327, 24.92], [-12.683, 8.85, 24.92], [-11.177, 6.327, 24.92], [-15.693, 8.85, 24.92], [-14.188, 6.327, 24.92], [-18.704, 8.85, 24.92], [-17.199, 6.327, 24.92], [-21.715, 8.85, 24.92], [-20.21, 6.327, 24.92]]}, "structure_relaxed_by_DFT": {"cell_angstrom": [[0.0, 5.045, 0.0], [-15.054, 0.0, 0.0], [0.0, 0.0, 30.42]], "elements": ["O", "O", "O", "O", "O", "O", "Hf", "Hf", "Hf", "Hf", "Hf", "Hf", "O", "O", "O", "O", "O", "O", "O", "O", "O", "O", "O", "O", "Hf", "Hf", "Hf", "Hf", "Hf", "Hf", "O", "O", "O", "O", "O", "O", "O", "O", "O", "O", "O", "O", "Hf", "Hf", "Hf", "Hf", "Hf", "Hf", "O", "O", "O", "O", "O", "O", "O", "O", "O", "O", "O", "O", "Hf", "Hf", "Hf", "Hf", "Hf", "Hf", "O", "O", "O", "O", "O", "O", "Au", "Au", "Au", "Au", "Au", "Au", "Au", "Au", "Au", "Au", "Au", "Au", "Au", "Au", "Au", "Au", "Au", "Au", "Au", "Au", "Au", "Au", "Au", "Au", "Au", "Au", "Au", "Au", "Au", "Au", "Au", "Au", "Au", "Au", "Au", "Au", "Au", "Au", "Au", "Au"], "positions_angstrom": [[-4.989, 1.264, 5.5], [-15.025, 1.264, 5.5], [-10.007, 1.264, 5.5], [-7.564, 3.974, 5.725], [-2.546, 3.974, 5.725], [-12.582, 3.974, 5.725], [-8.83, 2.541, 6.446], [-3.812, 2.541, 6.446], [-13.848, 2.541, 6.446], [-6.225, 0.1, 6.627], [-1.207, 0.1, 6.627], [-11.243, 0.1, 6.627], [-7.291, 1.667, 7.285], [-2.273, 1.667, 7.285], [-12.309, 1.667, 7.285], [-9.915, 3.818, 7.59], [-4.897, 3.818, 7.59], [-14.933, 3.818, 7.59], [-9.905, 1.307, 8.073], [-4.887, 1.307, 8.073], [-14.923, 1.307, 8.073], [-7.247, 4.288, 8.456], [-2.229, 4.288, 8.456], [-12.265, 4.288, 8.456], [-6.222, 2.564, 9.026], [-1.204, 2.564, 9.026], [-11.24, 2.564, 9.026], [-8.882, 0.035, 9.335], [-3.864, 0.035, 9.335], [-13.9, 0.035, 9.335], [-7.889, 1.83, 9.875], [-2.871, 1.83, 9.875], [-12.907, 1.83, 9.875], [-5.222, 3.781, 10.414], [-0.204, 3.781, 10.414], [-10.24, 3.781, 10.414], [-5.222, 1.258, 10.576], [-0.204, 1.258, 10.576], [-10.24, 1.258, 10.576], [-7.874, 4.325, 11.094], [-2.854, 4.323, 11.093], [-12.904, 4.339, 11.104], [-8.886, 2.556, 11.651], [-3.858, 2.552, 11.651], [-13.904, 2.554, 11.652], [-6.216, 0.024, 11.959], [-1.194, 0.014, 11.97], [-11.251, 0.052, 11.961], [-7.241, 1.762, 12.52], [-2.212, 1.757, 12.515], [-12.234, 1.817, 12.504], [-9.918, 3.839, 12.911], [-4.908, 3.792, 12.913], [-14.949, 3.773, 12.927], [-9.907, 1.294, 13.39], [-4.89, 1.245, 13.417], [-14.913, 1.226, 13.44], [-7.294, 4.207, 13.712], [-2.308, 4.19, 13.706], [-12.332, 4.255, 13.74], [-6.233, 2.595, 14.324], [-1.222, 2.59, 14.31], [-11.253, 2.641, 14.312], [-8.83, 0.03, 14.563], [-3.822, -0.002, 14.618], [-13.848, 0.028, 14.693], [-7.61, 1.492, 15.239], [-2.541, 1.446, 15.253], [-12.584, 1.527, 15.223], [-4.984, 3.675, 15.467], [-15.098, 3.714, 15.484], [-9.981, 3.734, 15.463], [-9.669, 8.782, 17.851], [-8.167, 6.238, 17.801], [-12.68, 8.838, 17.787], [-11.183, 6.282, 17.821], [-15.702, 8.758, 17.84], [-14.198, 6.214, 17.735], [-18.685, 8.827, 17.814], [-17.211, 6.254, 17.808], [-21.736, 8.796, 17.849], [-20.199, 6.265, 17.778], [-9.668, 5.472, 20.123], [-8.167, 7.985, 20.132], [-12.696, 5.463, 20.144], [-11.195, 7.99, 20.133], [-15.683, 5.471, 20.117], [-14.173, 7.966, 20.122], [-18.704, 5.47, 20.14], [-17.186, 7.992, 20.115], [-21.699, 5.476, 20.142], [-20.2, 7.977, 20.134], [-9.666, 7.179, 22.431], [-8.16, 4.656, 22.431], [-12.676, 7.179, 22.431], [-11.171, 4.656, 22.431], [-15.687, 7.179, 22.431], [-14.182, 4.656, 22.431], [-18.698, 7.179, 22.431], [-17.193, 4.656, 22.431], [-21.709, 7.179, 22.431], [-20.203, 4.656, 22.431], [-9.666, 8.86, 24.798], [-8.16, 6.338, 24.798], [-12.676, 8.86, 24.798], [-11.171, 6.338, 24.798], [-15.687, 8.86, 24.798], [-14.182, 6.338, 24.798], [-18.698, 8.86, 24.798], [-17.193, 6.338, 24.798], [-21.709, 8.86, 24.798], [-20.203, 6.338, 24.798]]}, "run_times": ["search of a film's placings with PET-MAD (112 atoms): 62 s on 16 vCPUs (AMD EPYC).", "r²SCAN+rVV10 relaxation of a slab, 5 runs (40 to 112 atoms): 54 to 903 s each on 16 vCPUs (AMD EPYC, Intel Xeon).", "r²SCAN+rVV10 levels of a slab (112 atoms): 271 s on 16 vCPUs (Intel Xeon)."]}